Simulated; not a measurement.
{"formula": "K2VTe3", "space_group": "P-1", "property": "effective masses", "method": {"name": "r²SCAN+rVV10 without spin–orbit coupling or phonons, as the bare bands' conductivity masses, averaged over each edge's carriers at 300 K", "program": "The DFT code and BoltzTraP2 26.3.1"}, "notes": ["A carrier's mass is the harmonic mean over directions.", "The distance to the next band is the least at one k-point, among the states within 0.1 eV of the edge.", "Spin–orbit coupling on its heavy atoms can change the masses markedly.", "The moments are held in their order, which a real crystal may have lost at 300 K. Another order, even of nearly the same energy, can halve or double a heavy mass.", "Values are capped at 50 mₑ. A heavier mass is only rough, and the interpolation's noise can make it far too light.", "The remaining notes are on the crystal's structure and ground state.", "Without a U, the gap in r²SCAN+rVV10 of a compound with moments on an open d shell can be several times too narrow.", "r²SCAN+rVV10 can choose the wrong magnetic order, or give one to a crystal that really has none."], "caution": "Some of these results are doubtful; see the notes after them.", "values": {"electron_mass_mₑ": 6.1, "electron_masses_by_direction_mₑ": {"at 4° from b": 2.8, "at 5° from [10−1]": 8.2, "at 17° from [1−11]": "over 50"}, "electron_density_of_states_mass_mₑ": 6.4, "effective_density_of_conduction_states_at_300_K_per_cm3": 4.1e+20, "distance_to_the_next_conduction_band_of_its_spin_eV": 0.06, "hole_mass_mₑ": 5.7, "hole_masses_by_direction_mₑ": {"at 15° from the normal to the bc plane": 3.6, "at 14° from [011]": 6.6, "at 20° from the normal to the ac plane": 11}, "hole_density_of_states_mass_mₑ": 6.4, "effective_density_of_valence_states_at_300_K_per_cm3": 4e+20, "distance_to_the_next_valence_band_of_its_spin_eV": 0.01}, "structure": {"cell": {"a": 7.316, "b": 7.628, "c": 9.043, "alpha": 73.57, "beta": 70.87, "gamma": 69.73}, "sites": [["K", "2i", 0.0905, 0.1837, 0.1374], ["K", "2i", 0.3757, 0.5238, 0.3144], ["V", "2i", 0.3683, 0.0508, 0.6753], ["Te", "2i", 0.136, 0.3706, 0.7216], ["Te", "2i", 0.2763, 0.9169, 0.4842], ["Te", "2i", 0.3856, 0.8125, 0.9274]], "relaxed_in": "r²SCAN+rVV10", "starting_structure": "a calculated one from the Open Quantum Materials Database"}, "ground_state": {"method": "r²SCAN+rVV10", "program": "dft", "energy_above_hull_meV_per_atom": 39, "magnetic_order": "antiferromagnetic"}, "notes_on_the_results": {"notes": ["Electrons: 2.79 mₑ at 4° from b, 8.16 at 5° from [10−1] and 70 at 17° from [1−11], with a harmonic mean of 6.05. Their density-of-states mass, with all bands and valleys, is 6.44 mₑ. At the edge's own wavevector, the next band of its spin lies 0.16 eV higher. Among the states within 0.1 eV of the edge, that vertical distance falls to about 0.06 eV.", "The gap of these bands, 0.69 eV, is well under HSE06's, 1.40, but HSE06 can overstate the gaps of such compounds, so either may be the nearer.", "The magnetic cell is twice as large as the crystal's primitive cell. That folds the bands, so the next band can be the same one, brought from another wavevector.", "The remaining notes are on the crystal's structure and ground state.", "Against the structure on which the magnetic orders were first compared, the lowest one's relaxation strains the crystal by up to 1.5% and shifts atoms by up to 0.09 Å."], "on_the_method": {"known_error": "We have no test on magnets or on bands as narrow as its electrons' and holes', whose masses depend strongly on the functional, and whose real carriers often hop as small polarons."}}, "run_times": {"this_property": ["r²SCAN+rVV10 single point with band energies, 6 runs (24 atoms, 50 k-points, spin-polarised): from 35 s (bands at 2 k-points) to 8.8 min (bands at 320 k-points) on 16 vCPUs, summing to 19 min.", "BoltzTraP2, band interpolation and Boltzmann transport (24 atoms, 16 bands, 338 irreducible k-points): 7 s on 4 vCPUs (AMD EPYC).", "Together these used 5.1 vCPU-hours."]}}